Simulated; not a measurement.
{"formula": "MnTi3O8", "space_group": "P6_3mc", "property": "band gap and magnetic moments under pressure", "method": {"name": "r²SCAN+U (U = 1.7 eV on Mn and 1.4 eV on Ti), from cells of slightly less and more volume with the shape and atoms relaxed, at 0 K", "program": "dft", "known_error": "In our tests of r²SCAN on nine mostly stiff crystals without moments, the gap's dE/d ln V was on average 1.0 eV from the measured one and its dE/dP 7 meV per GPa, though a soft crystal's error per GPa can be many times that, and those tests say nothing of a magnet's slopes."}, "notes": ["The remaining notes are on the crystal's structure and ground state.", "In our tests on oxides, the gap in r²SCAN with a U missed measured ones by 0.5 eV on average, and was about as often too wide as too narrow.", "r²SCAN+U can choose the wrong magnetic order, or give one to a crystal that really has none."], "structure": {"cell": {"a": 5.908, "c": 8.728}, "sites": [["Mn", "2b", "1/3", "2/3", 0], ["Ti", "6c", 0.1667, 0.8333, 0.2766], ["O", "2a", 0, 0, 0.1702], ["O", "2b", "1/3", "2/3", 0.3876], ["O", "6c", 0.1738, 0.8262, 0.8774], ["O", "6c", 0.4726, 0.5274, 0.1381]], "relaxed_in": "r²SCAN+U (U = 1.7 eV on Mn and 1.4 eV on Ti)", "starting_structure": "a calculated one from the Alexandria database"}, "values": {"gap_slope_with_pressure_meV_per_GPa": 18.3, "gap_slope_with_log_volume_eV": -2.67, "least_direct_gap_slope_with_log_volume_eV": -4.06, "log_moment_slope_with_log_volume": 0.67, "hydrostatic_bulk_modulus_GPa": 145}, "ground_state": {"method": "r²SCAN+U", "program": "dft", "energy_above_hull_meV_per_atom": 101, "band_gap_eV": 2.55, "magnetic_order": "ferromagnetic"}, "notes_on_the_results": {"notes": ["With 2% less and more volume (steps of 0.02 in ln V), and the shape and atoms relaxed, in the same magnetic order, the pressure changes by +3.04 and −2.78 GPa, which is a bulk modulus of 145 GPa. Each 1% of volume changes a by 0.24% and c by 0.52%.", "The r²SCAN+U gap changes by +51 meV when squeezed and by −56 meV when stretched, so dE/d ln V is −2.67 eV and dE/dP is 18.3 meV per GPa.", "The least direct gap changes by +79 meV when squeezed and by −83 meV when stretched, so its dE/d ln V is −4.06 eV and its dE/dP is 27.9 meV per GPa.", "The integral of the spin density's size, which is 0.30 μB per atom, changes by −1.25% when squeezed and by +1.42% when stretched, so d ln m/d ln V is 0.67. The net moment doesn't change."]}, "run_times": {"this_property": ["r²SCAN+U relaxation in a fixed cell, 5 runs (24 atoms, 245 k-points, spin-polarised): from 41 s (1 step) to 74 s (6 steps) on 16 vCPUs (Intel Xeon), summing to 4.5 min.", "r²SCAN+U single point with band energies, 3 runs (24 atoms, 245 k-points, spin-polarised): from 19 s to 38 s (both of those: bands at 33 k-points) on 16 vCPUs, summing to 84 s.", "Together these used 95 vCPU-minutes."]}}